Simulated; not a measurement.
{"material": "amorphous SiO₂/largely crystalline HfO₂ with an oxide layer of 75% Mo and 25% P", "family": "dipole layers between amorphous silica and largely crystalline hafnia", "design": {"dopant": "Mo", "codopant": "P", "share": 25}, "added_cations_1e14_per_cm2": {"Mo": 5.44, "P": 1.81}, "method": "Learned potentials made this structure. NEP89 quenched the two films, and PET-MAD relaxed them, and then, with every mass set to 25 u, melted the middle of the stack at 5000 K, held it at 3200 K for 4.5 ps, cooled it to 1400 K in 9 ps and then to 100 K, and relaxed it. r²SCAN at 500 eV (PAW, Γ point, dipole correction) then relaxed it for up to 12 steps, towards 0.12 eV/Å. Atoms tagged 0 stayed where the potentials put them, and those tagged 2 moved as one body. The undoped stacks' and crystalline oxides' values were calculated beforehand in the DFT code, with the same PAW files. A threshold shift is the vacuum step of a blank, which is the same stack with a layer of HfO₂, less this stack's. In trials with P alone, no chain of bonds joined the silica to the hafnia in 3 of 16 cells. The shift of such a cell is that of two separate faces with the oxide between them, and not of a bonded gate stack.", "check_against_measurements": "This method missed its check: for six elements, differences between mean shifts were 0.32 V off, where 0.25 was allowed and predicting no change gives 0.44. That supports a large change's direction, and not its size. The other quantities are unchecked. No measured shift was compared for Mo. No measured shift was compared for P.", "limits": "There is no silicon channel, gate metal or fixed charge, and the layer was put at the interface by hand. The potentials have no explicit long-range electrostatics. PET-MAD's energies favour large dipoles more than r²SCAN's do, so it probably exaggerates differences between layers. The slab's free faces can set its gap. The melt's height is fixed by an assumed volume for each oxide, which the added thickness mostly repeats.", "note": "This is one small glass. Its step scatters from glass to glass by 0.6 to 1.2 V, depending on the layer, so only the mean of many is a prediction. A state's shares are as the DFT code divides it among the atoms, and another division would give other shares.", "zero_of_the_shifts": "The blank only adds HfO₂ to HfO₂, which should shift nothing, yet its vacuum step lies 0.26 ± 0.05 V from that of the stack with no layer, for an unknown cause. So the zero of these shifts is unsure by about that much, and those from the blank were mostly more negative than the measured ones. This layer's mean shift is negative from the blank and positive from the stack with no layer, so the calculation doesn't show which way it moves a threshold.", "r2SCAN": {"vacuum_step_hafnia_less_silica_eV": -0.478, "slab_gap_eV": 1.857, "highest_filled_state_shares": {"O": 0.96, "Si": 0.0, "Hf": 0.04, "Mo": 0.0, "P": 0.0}, "lowest_empty_state_shares": {"O": 0.37, "Si": 0.0, "Hf": 0.02, "Mo": 0.6, "P": 0.01}, "threshold_shift_V": -0.624, "largest_force_left_eV_per_angstrom": 1.294, "dopants": {"Mo": {"effective_coordination_number": 3.96, "oxygen_bond_angstrom": 1.79, "share_of_its_oxygens_on_Si": 0.12, "share_of_its_oxygens_on_Hf": 0.5}, "P": {"effective_coordination_number": 3.98, "oxygen_bond_angstrom": 1.536, "share_of_its_oxygens_on_Si": 0.12, "share_of_its_oxygens_on_Hf": 0.5}}, "Si_O_Si_bridges": 45, "oxygens_on_one_Si": 6, "O_O_bonds": 0}, "structure_from_the_learned_potentials": {"cell_angstrom": [10.5, 10.5, 31.0], "elements": "O Si O Si O O Si Si O Si O Si O O O O Si O O O O Si Si O O O Si O O O O O Si O O O O Si O O O O Si O O Si Si Si O O O Si O O Si O O O O O O Si Si O O O O O Si Si Si Si O O O O O Hf O Hf O Hf O O O O Hf O O O Hf O O O Hf Hf O O O O O Hf O O O Hf O O O O O Hf Hf Hf Hf Hf Hf O O Hf O O O O Hf Hf O Hf O O Hf O Hf O O O O Hf Hf Hf O O O O O O O Mo O O Mo O O O O O Mo P O Mo Mo O O O P O O O Mo O O O O O O", "tags": "1100011110000011101010000110011010101000100101000000110010011111111111001212111211112212122112111112212212221221121221222122121222221111221212111111111111111111111111111111111", "positions_angstrom": [[6.824, 3.378, 17.088], [6.344, 10.476, 11.58], [5.775, 4.204, 5.724], [0.482, 7.724, 6.367], [7.397, 4.171, 7.734], [2.958, 4.039, 10.207], [3.521, 9.306, 12.469], [4.758, 6.462, 12.807], [6.24, 1.552, 11.902], [7.151, 4.893, 6.287], [1.87, 5.605, 8.602], [2.647, 4.184, 8.613], [4.549, 8.046, 6.625], [10.038, 4.964, 7.598], [7.094, 2.775, 9.822], [7.06, 4.112, 12.13], [5.883, 7.199, 10.023], [0.224, 9.252, 5.823], [7.444, 7.72, 9.987], [6.677, 8.81, 7.738], [7.42, 9.648, 12.475], [1.114, 0.074, 6.275], [10.056, 5.0, 5.967], [2.691, 8.866, 8.528], [0.391, 0.531, 7.643], [3.168, 10.303, 19.466], [2.817, 5.332, 11.199], [0.072, 7.45, 7.943], [1.223, 1.496, 5.494], [10.114, 5.745, 10.082], [1.386, 5.412, 11.906], [8.544, 4.627, 5.463], [3.241, 8.289, 9.943], [0.797, 4.043, 5.487], [3.08, 6.738, 10.405], [3.434, 2.932, 5.778], [6.85, 10.248, 10.034], [5.918, 7.465, 7.256], [4.088, 4.281, 7.877], [10.306, 6.548, 5.485], [3.907, 7.835, 13.038], [8.363, 1.619, 7.828], [0.286, 5.98, 8.623], [0.285, 3.278, 10.847], [2.669, 10.062, 6.329], [7.276, 2.674, 11.42], [9.507, 0.617, 8.451], [7.537, 9.067, 9.083], [5.611, 6.534, 8.548], [2.092, 7.518, 6.315], [8.942, 9.605, 8.556], [4.738, 3.371, 6.681], [8.714, 2.105, 11.902], [9.997, 0.988, 9.964], [7.131, 2.637, 8.218], [1.788, 3.089, 7.74], [2.072, 4.883, 19.047], [5.706, 2.26, 7.451], [6.842, 6.506, 6.319], [7.732, 4.481, 14.666], [2.618, 9.193, 11.122], [10.184, 1.842, 11.31], [8.04, 4.948, 13.135], [5.693, 6.533, 11.46], [5.506, 6.089, 14.166], [3.812, 5.201, 12.451], [4.857, 8.467, 9.942], [0.585, 1.165, 12.513], [1.55, 0.84, 13.765], [0.023, 4.797, 11.357], [1.808, 2.898, 6.103], [3.081, 8.616, 6.963], [10.108, 3.759, 18.434], [1.992, 9.062, 25.533], [0.294, 1.128, 20.003], [5.492, 9.06, 25.529], [5.798, 6.072, 17.012], [1.848, 6.688, 20.299], [1.265, 8.36, 21.26], [3.743, 2.662, 25.095], [2.606, 2.767, 20.997], [3.955, 1.112, 21.004], [2.657, 10.206, 13.486], [9.55, 4.717, 12.624], [3.745, 4.132, 23.704], [7.244, 4.131, 23.713], [6.274, 2.945, 19.348], [2.001, 6.619, 25.478], [1.437, 7.953, 18.603], [0.242, 4.135, 23.717], [7.241, 2.658, 25.1], [4.449, 8.197, 18.035], [5.509, 0.029, 21.767], [8.991, 6.618, 25.485], [5.902, 4.734, 15.522], [0.808, 2.055, 21.586], [2.092, 2.628, 17.004], [7.797, 8.177, 21.303], [2.166, 5.357, 21.771], [1.996, 3.81, 25.525], [7.246, 1.406, 23.514], [4.329, 10.3, 17.768], [3.75, 6.66, 23.519], [0.234, 1.409, 23.519], [7.449, 4.659, 20.031], [5.495, 5.249, 24.001], [0.24, 9.38, 23.72], [7.245, 6.658, 23.523], [7.556, 1.769, 20.264], [3.741, 9.38, 23.713], [8.99, 3.809, 25.533], [9.411, 4.624, 20.131], [3.846, 4.478, 20.89], [3.743, 7.911, 25.106], [1.227, 9.939, 19.89], [0.242, 7.914, 25.113], [8.992, 5.25, 24.009], [2.079, 0.306, 21.762], [5.493, 1.366, 25.465], [7.242, 7.91, 25.109], [3.741, 1.405, 23.514], [9.218, 10.13, 21.928], [7.244, 9.378, 23.715], [5.494, 6.616, 25.479], [9.774, 7.915, 21.66], [0.24, 2.662, 25.103], [5.106, 2.853, 21.023], [5.493, 10.494, 23.996], [0.244, 6.661, 23.528], [8.99, 9.061, 25.537], [1.99, 10.497, 24.002], [5.49, 3.808, 25.526], [7.047, 6.321, 21.377], [8.166, 0.948, 17.546], [9.854, 3.323, 21.407], [8.894, 5.819, 21.926], [1.99, 1.37, 25.47], [8.99, 10.498, 24.003], [7.434, 10.49, 21.083], [1.995, 5.251, 24.003], [9.562, 6.572, 17.729], [8.988, 1.367, 25.476], [10.36, 6.424, 20.217], [5.376, 5.393, 21.898], [0.641, 10.379, 17.717], [7.156, 9.807, 19.203], [8.546, 8.546, 14.818], [10.196, 8.113, 17.902], [4.911, 4.639, 19.084], [2.75, 9.854, 16.485], [1.225, 4.057, 17.64], [8.54, 9.007, 17.303], [0.801, 0.308, 15.158], [5.021, 1.326, 18.985], [10.096, 8.473, 12.589], [1.086, 5.182, 16.403], [8.148, 2.314, 16.193], [1.235, 9.926, 16.381], [6.214, 9.967, 16.952], [5.102, 6.623, 18.576], [3.652, 2.696, 15.459], [7.886, 6.56, 12.937], [3.906, 4.276, 16.262], [9.826, 8.875, 19.581], [7.51, 10.036, 17.745], [2.324, 2.22, 14.229], [4.897, 10.026, 12.101], [0.557, 8.533, 16.165], [8.51, 8.3, 13.159], [5.048, 3.07, 14.439], [6.509, 7.073, 19.458], [7.591, 1.551, 14.805], [4.344, 1.356, 16.329], [3.835, 6.598, 20.023], [9.749, 2.817, 15.932]]}, "structure_after_r2SCAN": {"cell_angstrom": [10.5, 10.5, 31.0], "elements": "O Si O Si O O Si Si O Si O Si O O O O Si O O O O Si Si O O O Si O O O O O Si O O O O Si O O O O Si O O Si Si Si O O O Si O O Si O O O O O O Si Si O O O O O Si Si Si Si O O O O O Hf O Hf O Hf O O O O Hf O O O Hf O O O Hf Hf O O O O O Hf O O O Hf O O O O O Hf Hf Hf Hf Hf Hf O O Hf O O O O Hf Hf O Hf O O Hf O Hf O O O O Hf Hf Hf O O O O O O O Mo O O Mo O O O O O Mo P O Mo Mo O O O P O O O Mo O O O O O O", "tags": "1100011110000011101010000110011010101000100101000000110010011111111111001212111211112212122112111112212212221221121221222122121222221111221212111111111111111111111111111111111", "positions_angstrom": [[6.784, 3.763, 16.997], [6.236, 10.532, 11.524], [5.775, 4.204, 5.724], [0.482, 7.724, 6.367], [7.397, 4.171, 7.734], [2.982, 4.051, 10.212], [3.451, 9.399, 12.389], [4.782, 6.567, 12.773], [6.273, 1.596, 11.921], [7.151, 4.893, 6.287], [1.87, 5.605, 8.602], [2.647, 4.184, 8.613], [4.549, 8.046, 6.625], [10.038, 4.964, 7.598], [7.101, 2.792, 9.819], [7.085, 4.149, 12.123], [5.866, 7.215, 10.007], [0.224, 9.252, 5.823], [7.428, 7.734, 9.993], [6.677, 8.81, 7.738], [7.095, 9.578, 12.534], [1.114, 0.074, 6.275], [10.056, 5.0, 5.967], [2.691, 8.866, 8.528], [0.391, 0.531, 7.643], [3.238, 10.759, 19.321], [2.837, 5.341, 11.215], [0.072, 7.45, 7.943], [1.223, 1.496, 5.494], [10.112, 5.792, 10.084], [1.396, 5.402, 11.902], [8.544, 4.627, 5.463], [3.212, 8.28, 9.943], [0.797, 4.043, 5.487], [3.088, 6.726, 10.395], [3.434, 2.932, 5.778], [6.858, 10.272, 10.02], [5.918, 7.465, 7.256], [4.088, 4.281, 7.877], [10.306, 6.548, 5.485], [3.979, 7.972, 12.974], [8.363, 1.619, 7.828], [0.286, 5.98, 8.623], [0.267, 3.333, 10.744], [2.669, 10.062, 6.329], [7.299, 2.706, 11.418], [9.507, 0.617, 8.451], [7.537, 9.067, 9.083], [5.611, 6.534, 8.548], [2.092, 7.518, 6.315], [8.942, 9.605, 8.556], [4.738, 3.371, 6.681], [8.742, 2.141, 11.878], [10.001, 1.004, 9.942], [7.131, 2.637, 8.218], [1.788, 3.089, 7.74], [1.258, 5.517, 18.56], [5.706, 2.26, 7.451], [6.842, 6.506, 6.319], [7.756, 4.61, 14.658], [2.5, 9.147, 11.097], [10.196, 1.9, 11.245], [8.07, 5.008, 13.095], [5.688, 6.511, 11.414], [5.64, 6.28, 14.07], [3.802, 5.298, 12.506], [4.83, 8.473, 9.942], [0.647, 1.264, 12.401], [1.648, 1.062, 13.64], [0.027, 4.822, 11.333], [1.808, 2.898, 6.103], [3.081, 8.616, 6.963], [9.507, 4.206, 17.886], [2.029, 9.609, 25.37], [0.353, 1.618, 19.845], [5.529, 9.607, 25.366], [5.861, 6.485, 16.892], [1.725, 7.1, 20.066], [1.267, 8.831, 21.077], [3.78, 3.209, 24.932], [2.694, 3.267, 20.784], [4.034, 1.6, 20.835], [2.622, 10.303, 13.426], [9.577, 4.704, 12.616], [3.782, 4.679, 23.541], [7.281, 4.678, 23.55], [6.366, 3.383, 19.232], [2.038, 7.166, 25.314], [1.41, 8.494, 18.469], [0.279, 4.682, 23.553], [7.278, 3.205, 24.936], [4.507, 8.637, 17.897], [5.57, 0.514, 21.607], [9.028, 7.165, 25.321], [5.851, 5.002, 15.537], [0.888, 2.588, 21.384], [1.815, 3.326, 16.564], [7.864, 8.656, 21.106], [2.176, 5.832, 21.566], [2.033, 4.357, 25.362], [7.283, 1.952, 23.35], [4.396, 10.744, 17.654], [3.787, 7.207, 23.355], [0.271, 1.956, 23.355], [7.497, 5.126, 19.891], [5.532, 5.796, 23.838], [0.277, 9.927, 23.556], [7.282, 7.205, 23.359], [7.642, 2.192, 20.127], [3.778, 9.927, 23.549], [9.027, 4.356, 25.37], [9.455, 5.246, 19.73], [3.945, 4.96, 20.842], [3.78, 8.458, 24.942], [1.293, 10.424, 19.73], [0.279, 8.46, 24.949], [9.029, 5.797, 23.845], [2.14, 0.816, 21.601], [5.53, 1.913, 25.302], [7.279, 8.457, 24.946], [3.778, 1.952, 23.35], [9.251, 10.611, 21.772], [7.281, 9.924, 23.551], [5.53, 7.163, 25.315], [9.826, 8.453, 21.631], [0.278, 3.209, 24.94], [5.208, 3.331, 20.924], [5.53, 11.041, 23.832], [0.281, 7.208, 23.364], [9.027, 9.608, 25.374], [2.027, 11.044, 23.838], [5.526, 4.355, 25.362], [7.144, 6.801, 21.238], [8.19, 1.521, 17.382], [10.173, 4.029, 20.944], [8.938, 6.256, 21.803], [2.027, 1.917, 25.306], [9.027, 11.044, 23.839], [7.473, 10.89, 20.871], [2.032, 5.798, 23.84], [9.444, 7.132, 17.696], [9.025, 1.914, 25.313], [10.234, 7.071, 20.106], [5.429, 5.955, 21.749], [0.794, 10.909, 17.569], [7.191, 10.279, 18.947], [9.07, 8.735, 14.425], [10.148, 8.669, 17.774], [4.869, 5.017, 18.938], [2.857, 10.178, 16.342], [0.635, 4.615, 17.086], [8.581, 9.602, 16.985], [0.904, 0.711, 15.062], [5.114, 1.758, 18.899], [9.803, 8.648, 11.832], [0.537, 5.721, 15.826], [8.24, 2.873, 15.972], [1.351, 10.33, 16.276], [6.242, 10.568, 16.714], [5.086, 7.027, 18.415], [3.522, 3.144, 15.341], [7.971, 6.606, 12.862], [3.821, 4.815, 15.987], [9.796, 9.499, 19.36], [7.552, 10.608, 17.503], [2.458, 2.448, 13.949], [4.694, 10.258, 11.855], [0.611, 8.978, 16.082], [8.498, 8.4, 12.878], [5.07, 3.301, 14.484], [6.432, 7.495, 19.375], [7.707, 1.856, 14.765], [4.03, 1.935, 16.474], [3.673, 6.886, 19.699], [9.89, 3.187, 15.625]]}, "run_times": ["melt and quench of 2 cells with the learned potential PET-MAD, 64 runs (175 atoms): 2,249 to 5,786 s each on 4 vCPUs (AMD EPYC, Intel Xeon).", "r²SCAN relaxation, 127 runs (175 atoms): 171 to 1,363 s each on 16 vCPUs (AMD EPYC, Intel Xeon).", "HSE06 single point, 3 runs (175 atoms): 626 to 751 s each on 16 vCPUs (AMD EPYC).", "r²SCAN relaxation (175 atoms): 1,046 s on 16 vCPUs (Intel Xeon)."]}